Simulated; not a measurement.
{"material": "amorphous Zn₇₁Ga₁₅In₁₄ oxide", "nominal_atomic_percent": {"Ga": 6.99, "In": 6.53, "O": 53.38, "Zn": 33.1}, "how_its_cells_were_made": "The learned potential PET-MAD-S 1.6 cooled 6 melts of about 103 atoms (starting temperature 2400 to 2600 K) at 54 to 160 K/ps, with its pressure corrected to DFT's, to 45% of their starting temperature, and then to 300 K in a few ps. VASP, in r²SCAN+rVV10 without spin, then relaxed each glass's atoms and volume at 0 K. Springs kept the hot anions from pairing. So fast a quench leaves more disorder than a real glass has, and the composition may really crystallise or unmix.", "cell": "Number 3 of 6. One cell's values scatter about the glass's.", "atoms_in_the_cell": {"Ga": 8, "In": 6, "O": 55, "Zn": 34}, "structure": {"method": "A learned potential's quench, last relaxed in r²SCAN+rVV10 by our DFT code.", "cubic_cell_side_angstrom": 10.846, "positions_angstrom": {"Ga": [[1.42, 3.57, 6.37], [8.68, 5.32, 7.73], [0.01, 1.85, 4.29], [8.66, 8.45, 1.86], [2.0, 9.38, 9.17], [9.43, 10.14, 9.68], [6.19, 0.42, 6.13], [3.24, 0.89, 7.41]], "In": [[0.03, 0.0, 1.77], [6.85, 5.25, 2.76], [2.8, 10.66, 3.6], [5.69, 1.84, 3.38], [3.83, 8.93, 6.06], [5.11, 9.79, 9.26]], "O": [[7.38, 5.68, 9.02], [4.17, 0.82, 2.42], [10.06, 5.98, 8.77], [0.24, 9.3, 9.74], [3.3, 10.06, 10.44], [8.64, 4.27, 1.22], [8.5, 3.5, 7.23], [5.95, 6.77, 4.02], [8.37, 9.02, 8.72], [0.42, 2.82, 7.78], [5.08, 3.88, 3.18], [4.11, 9.0, 3.92], [6.46, 0.28, 10.16], [0.54, 6.5, 1.21], [8.78, 8.89, 5.31], [7.99, 3.91, 3.98], [6.88, 0.25, 4.24], [9.94, 9.3, 2.98], [5.69, 4.58, 6.56], [3.63, 6.95, 1.25], [1.07, 1.31, 0.3], [1.29, 1.2, 3.19], [1.99, 7.4, 9.78], [1.66, 5.26, 7.12], [7.77, 0.61, 7.05], [2.75, 3.08, 5.19], [0.03, 3.5, 5.04], [9.52, 1.32, 3.06], [2.41, 4.31, 1.94], [2.94, 0.08, 5.73], [5.93, 5.13, 0.86], [6.99, 9.18, 2.14], [4.98, 0.43, 7.71], [5.98, 9.33, 6.03], [1.66, 0.16, 8.14], [6.58, 3.06, 9.46], [9.12, 10.3, 0.66], [10.38, 0.66, 5.67], [3.46, 8.9, 8.11], [9.51, 1.03, 9.05], [2.83, 6.1, 4.02], [1.35, 8.63, 5.62], [4.18, 5.34, 9.32], [5.72, 2.12, 5.5], [8.44, 6.75, 2.87], [6.87, 1.84, 1.62], [5.82, 8.02, 9.93], [3.21, 2.68, 7.74], [1.58, 4.2, 10.19], [1.84, 9.76, 1.94], [3.88, 2.53, 0.13], [3.72, 6.9, 6.45], [8.38, 5.95, 6.02], [0.09, 6.35, 4.44], [8.98, 7.46, 0.3]], "Zn": [[10.73, 7.36, 10.04], [5.0, 6.56, 10.73], [1.54, 3.01, 0.93], [4.35, 4.03, 1.34], [3.11, 6.65, 8.28], [5.8, 4.63, 8.48], [4.34, 3.25, 6.25], [0.52, 4.65, 8.67], [6.07, 9.33, 3.83], [7.98, 9.42, 6.94], [1.76, 6.6, 5.68], [7.23, 10.79, 1.1], [10.57, 8.27, 4.55], [4.13, 7.22, 3.11], [2.15, 5.83, 0.3], [8.48, 2.74, 2.36], [7.49, 1.46, 8.79], [3.07, 0.74, 0.78], [5.15, 6.08, 5.59], [0.59, 1.51, 9.24], [1.26, 6.09, 2.91], [9.56, 1.85, 7.1], [7.86, 7.29, 4.74], [7.64, 7.52, 9.71], [7.48, 4.39, 10.57], [2.7, 8.54, 0.8], [7.23, 3.56, 5.77], [3.16, 4.19, 3.75], [9.6, 4.97, 4.79], [3.28, 3.58, 9.41], [0.95, 10.37, 6.31], [8.8, 10.6, 4.22], [9.61, 5.87, 1.4], [5.72, 1.97, 10.84]]}}, "density": {"method": "The volume that VASP's r²SCAN+rVV10 gave after the learned potential's quench.", "known_error": "It was 4% from the measured density (root mean square) in 45 oxide glasses and dense films.", "g_per_cm3": 5.66}, "thermal_conductivity": {"method": "Calculated by the harmonic theory of Allen and Feldman, in r²SCAN+rVV10 without spin, by our plane-wave PAW DFT code. That relaxed the cell's atoms again at its volume, to 0.003 eV/Å, and found its force constants by perturbation theory, at 500 eV and Γ. They were interpolated to 4×4×4 wavevectors, with the long-ranged forces of the Born charges. A mode's diffusivity sums its couplings to the others by the heat flux, and we gave that sum's delta function a Gaussian's standard deviation of 0.9 meV, which is four spacings of the lower half of the modes. The modes have Bose–Einstein statistics, and the structure is frozen at every temperature. Anharmonicity, the long free paths of sound waves, any electrons' heat and a film's interfaces are left out.", "known_error": "It usually reads low, and it failed its check on films. For about 55 bulk oxide glasses at room temperature, it gave a median 0.8 of the measured value, and 0.65 to 1.1 for eight in ten. About a quarter of those were measured as diffusivities, which we multiplied by our own heat capacities. For 19 oxide and nitride films the median was 0.8 too, but that range was 0.5 to 1.6, and it predicted the changes between one laboratory's films no better than assuming none. In–Zn and In–Ga–Zn oxides read 0.45 to 0.75, and no oxide of Hf or Zr could be checked. Other temperatures are nearly unchecked, and the cold values can be much lower still, as Si₃N₄'s was at 100 K.", "at_300_k_w_per_m_k": 0.792, "along_x_y_and_z_at_300_k_w_per_m_k": [0.776, 0.793, 0.806], "by_temperature_w_per_m_k": {"100 K": 0.479, "150 K": 0.609, "200 K": 0.695, "250 K": 0.752, "300 K": 0.792, "400 K": 0.839, "500 K": 0.864, "600 K": 0.879}}, "dielectric_response": {"method": "Perturbation theory in r²SCAN+rVV10 by our DFT code, on a shifted 2×2×2 mesh, with the ions' part from the harmonic modes at Γ. One soft mode can dominate that part in a cell.", "known_error": "These weren't themselves checked against measurements. In 356 oxide cells both constants were a median 2% above those of a method in VASP, whose static constant erred by about 25% against measured oxides. That one was 1.6 to 1.8 times too high for five of nine films with much La or Zr, and only 0.4 to 0.6 of the four highest measured constants, those of Nb₂O₅, SrTa₂O₆, LaLuO₃ and a bismuth borate.", "electronic_dielectric_constant": 4.13, "static_dielectric_constant": 14.4, "mean_born_charges_e": {"Ga": 2.85, "In": 3.14, "O": -2.05, "Zn": 2.1}}, "notes_on_the_results": {"remarks": ["1 of the 6 melts showed Bragg peaks at first, and ended amorphous only when cooled again, faster."]}, "run_times": ["r²SCAN+rVV10 relaxation, perturbation theory with a field and Allen–Feldman sums in our DFT code (103 atoms): 660 s on 16 vCPUs (AMD EPYC)."]}